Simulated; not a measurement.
{"series": "on bare Pt(111): TiL₄ dissociates at its bond to L", "what_changes": "the ligand L", "about": "These values are gathered from the members' own records, and the series may have further members that aren't given here. A pair of members is compared in the methods that have both. The methods disagree on it if two put it in opposite orders, each by more than any stated margin, and it's otherwise too close to tell if one is within that margin. Signs are counted likewise. A percentage is null where the mean size is within the margin. Agreement between methods doesn't show that they're right.", "quantities": [{"quantity": "the adsorption energy, in eV", "methods_and_checks": ["Plane-wave PAW DFT on slabs in the DFT code, with no zero-point terms. A learned potential proposed the structures, r²SCAN+rVV10 converged them, and any other method is a single point on those. This sort of step missed our check against measurements. Against 10 barriers from the gas to the dissociation of H₂, CH₄ and NH₃ on elemental metals, derived from experiments, r²SCAN+rVV10 was off by 0.34 eV on average (55% of their mean size), and too low in 9. Of 24 differences over 0.3 eV between those cases, r²SCAN+rVV10 had the right sign in 24, and was off by 0.26 eV (35%) on average. Most of the references are for a rigid face, where ours relaxes. That of H₂ on Ru is on the way in from the gas, where ours is a later saddle. No precursor was checked. RPBE has no dispersion term, so can put a state that dispersion binds, as it does a large adsorbed molecule, far too high. The methods' agreement is therefore also counted without it."], "members": [{"member": "Cl", "note": "Its own record lists a doubt.", "r²SCAN+rVV10": -1.9, "rev-vdW-DF2": -1.38, "RPBE": 0.37}, {"member": "NMe₂", "note": "Its own record lists a doubt. Its path starts with one bond already parted, for which no saddle was located.", "r²SCAN+rVV10": -3.57, "rev-vdW-DF2": -2.8, "RPBE": 0.64}], "agreement": {"margin": 0.03, "all methods but RPBE": {"on_each_member's_sign": {"agree": 2, "disagree": 0}, "on_each_pair's_order": {"agree": 1, "disagree": 0}}, "all methods": {"on_each_member's_sign": {"agree": 0, "disagree": 2}, "on_each_pair's_order": {"agree": 0, "disagree": 1}}, "rev-vdW-DF2 against r²SCAN+rVV10": {"on_each_member's_sign": {"agree": 2, "disagree": 0}, "on_each_pair's_order": {"agree": 1, "disagree": 0}, "mean_difference": 0.645, "mean_absolute_difference_as_percent_of_the_mean_size": 23.6, "mean_absolute_difference_in_changes_between_members_as_percent_of_their_mean_size": 15.0}, "RPBE against r²SCAN+rVV10": {"on_each_member's_sign": {"agree": 0, "disagree": 2}, "on_each_pair's_order": {"agree": 0, "disagree": 1}, "mean_difference": 3.24, "mean_absolute_difference_as_percent_of_the_mean_size": 118.5, "mean_absolute_difference_in_changes_between_members_as_percent_of_their_mean_size": 116.2}}}, {"quantity": "the reaction energy, in eV", "methods_and_checks": ["Plane-wave PAW DFT on slabs in the DFT code, with no zero-point terms. A learned potential proposed the structures, r²SCAN+rVV10 converged them, and any other method is a single point on those. This sort of step missed our check against measurements. Against 10 barriers from the gas to the dissociation of H₂, CH₄ and NH₃ on elemental metals, derived from experiments, r²SCAN+rVV10 was off by 0.34 eV on average (55% of their mean size), and too low in 9. Of 24 differences over 0.3 eV between those cases, r²SCAN+rVV10 had the right sign in 24, and was off by 0.26 eV (35%) on average. Most of the references are for a rigid face, where ours relaxes. That of H₂ on Ru is on the way in from the gas, where ours is a later saddle. No precursor was checked. RPBE has no dispersion term, so can put a state that dispersion binds, as it does a large adsorbed molecule, far too high. The methods' agreement is therefore also counted without it."], "members": [{"member": "Cl", "note": "Its own record lists a doubt.", "r²SCAN+rVV10": -1.87, "rev-vdW-DF2": -1.31, "RPBE": 0.47}, {"member": "NMe₂", "note": "Its own record lists a doubt.", "r²SCAN+rVV10": -3.6, "rev-vdW-DF2": -2.77, "RPBE": 0.77}], "agreement": {"margin": 0.03, "all methods but RPBE": {"on_each_member's_sign": {"agree": 2, "disagree": 0}, "on_each_pair's_order": {"agree": 1, "disagree": 0}}, "all methods": {"on_each_member's_sign": {"agree": 0, "disagree": 2}, "on_each_pair's_order": {"agree": 0, "disagree": 1}}, "rev-vdW-DF2 against r²SCAN+rVV10": {"on_each_member's_sign": {"agree": 2, "disagree": 0}, "on_each_pair's_order": {"agree": 1, "disagree": 0}, "mean_difference": 0.695, "mean_absolute_difference_as_percent_of_the_mean_size": 25.4, "mean_absolute_difference_in_changes_between_members_as_percent_of_their_mean_size": 15.6}, "RPBE against r²SCAN+rVV10": {"on_each_member's_sign": {"agree": 0, "disagree": 2}, "on_each_pair's_order": {"agree": 0, "disagree": 1}, "mean_difference": 3.35, "mean_absolute_difference_as_percent_of_the_mean_size": 122.7, "mean_absolute_difference_in_changes_between_members_as_percent_of_their_mean_size": 117.3}}}]}